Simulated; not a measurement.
{"formula": "TaON", "space_group": "I4_1md", "property": "Seebeck coefficient against doping and temperature", "of": {"carriers": "electrons"}, "method": {"name": "Boltzmann equation at a constant relaxation time, on HSE06's bands with spin–orbit coupling, as our own script fitted them to its levels and r²SCAN's", "program": "The DFT code and BoltzTraP2 26.3.1", "known_error": "In our only tests with gaps over 1 eV in r²SCAN, on three oxides and TiCoSb, whose gaps reach 2.2 eV, it fell short of all 14 measured coefficients, typically by a third."}, "notes": ["BoltzTraP2 interpolated the bands from 159 k-points that symmetry leaves distinct, and misses further points near the edges by about 1 meV.", "Each mass is that of one parabolic band with as many electrons and the same conductivity or Seebeck coefficient.", "The values without an axis are for grains of all orientations side by side.", "While one sign of carrier conducts, the coefficient depends on how the relaxation time changes with energy, and not on its length. The second set of values has scattering in proportion to the density of states, which in doped crystals missed measurements by more, nearly always falling short, and sometimes had the wrong sign.", "The highest power factor is sought among the dopings of 10¹⁷ to 10²¹ per cm³ that give the coefficient the carriers' own sign, and leave the Fermi level within 0.5 eV of the gap.", "Doping only moves the Fermi level in the static crystal's bands, which is crude at 10²¹ per cm³. Phonon drag and polarons are left out, and whether the crystal can be so doped or so heated isn't calculated.", "The remaining notes are on the crystal's structure and ground state.", "The gap in r²SCAN is typically 20 to 30% too narrow, by our tests."], "caution": "Some of these results are doubtful; see the notes after them.", "values": {"net_doping_per_cm3": [1e+18, 1e+19, 1e+20, 1e+21], "seebeck_coefficient_microvolt_per_K": {"300 K": [-421, -227, -75, null], "600 K": [-508, -312, -134, null], "900 K": [-561, -364, -177, null]}, "seebeck_coefficient_with_scattering_by_density_of_states_microvolt_per_K": {"300 K": [-376, -186, -48, null], "600 K": [-460, -265, -94, null], "900 K": [-510, -313, -130, null]}, "seebeck_coefficient_by_axis_microvolt_per_K": {"a": {"300 K": [-421, -228, -75, null], "600 K": [-508, -312, -134, null], "900 K": [-561, -363, -177, null]}, "c": {"300 K": [-416, -225, -76, null], "600 K": [-508, -312, -136, null], "900 K": [-562, -364, -178, null]}}, "conductivity_over_relaxation_time_1e18_per_ohm_m_s": {"300 K": [0.066, 0.66, 6.4, null], "600 K": [0.065, 0.64, 6.2, null], "900 K": [0.062, 0.62, 6.0, null]}, "conductivity_over_relaxation_time_by_axis_1e18_per_ohm_m_s": {"a": {"300 K": [0.092, 0.92, 9.0, null], "600 K": [0.09, 0.9, 8.7, null], "900 K": [0.087, 0.87, 8.4, null]}, "c": {"300 K": [0.014, 0.14, 1.3, null], "600 K": [0.013, 0.13, 1.3, null], "900 K": [0.013, 0.13, 1.2, null]}}, "fermi_level_above_the_conduction_band_bottom_eV": {"300 K": [-0.06, 0.01, 0.13, null], "600 K": [-0.18, -0.05, 0.12, null], "900 K": [-0.31, -0.13, 0.09, null]}, "conductivity_mass_in_electron_masses": {"300 K": [0.43, 0.43, 0.44, null], "600 K": [0.44, 0.44, 0.45, null], "900 K": [0.45, 0.46, 0.47, null]}, "seebeck_mass_in_electron_masses": {"300 K": [0.57, 0.56, 0.56, null], "600 K": [0.56, 0.56, 0.56, null], "900 K": [0.56, 0.56, 0.56, null]}, "highest_power_factor_over_relaxation_time_1e10_W_per_m_K2_s": {"300 K": 4.1, "600 K": 11, "900 K": 19}, "doping_at_that_power_factor_per_cm3": {"300 K": 4e+19, "600 K": 1e+20, "900 K": 2e+20}, "seebeck_coefficient_at_that_power_factor_microvolt_per_K": {"300 K": -130, "600 K": -136, "900 K": -142}, "gap_of_these_bands_eV": 2.64}, "structure": {"cell": {"a": 3.907, "c": 10.279}, "sites": [["Ta", "4a", 0, 0, 0], ["O", "4a", 0, 0, 0.2279], ["N", "4a", 0, 0, 0.8112]], "relaxed_in": "r²SCAN", "starting_structure": "a calculated one from the Alexandria database"}, "ground_state": {"method": "r²SCAN", "program": "dft", "energy_above_hull_meV_per_atom": 74, "magnetic_order": "none"}, "notes_on_the_results": {"notes": ["The bands are r²SCAN's, corrected by a fit to HSE06's own levels at 60 k-points. Near the edges the fit misses a point that is left out of it by about 1 meV, on average.", "The bands have a gap of 2.64 eV, against a gap of 1.94 eV in r²SCAN with spin–orbit coupling.", "Within 0.3 eV of their bottom, the conduction bands have minima at Γ (one valley).", "A null Seebeck coefficient at one doping is where the Fermi level would lie over 0.5 eV beyond the gap, which wasn't calculated.", "The remaining notes are on the crystal's structure and ground state.", "The crystal lies 74 meV per atom above another structure of this formula, a measured one (COD 1525454) in space group P2_1/c."]}, "run_times": {"this_property": ["r²SCAN+SOC single point with band energies, 3 runs (6 atoms, 128 k-points): from 20 s (bands at 12 k-points) to 34 s (bands at 60 k-points) on 4 vCPUs (Intel Xeon), summing to 86 s.", "r²SCAN+SOC single point with band energies (6 atoms, 128 k-points, bands at 77 k-points): 13 s on 16 vCPUs (Intel Xeon).", "Gaussian-process model of a hybrid's correction to the bands, 3 runs: 1 s each on 4 vCPUs (AMD EPYC), summing to 3 s.", "HSE06+SOC single point with band energies, 2 runs (6 atoms, 75 k-points, light settings): 48 s (bands at 20 k-points) and 96 s (bands at 28 k-points) on 16 vCPUs (Intel Xeon).", "BoltzTraP2, band interpolation and Boltzmann transport (6 atoms, 10 bands, 159 irreducible k-points): 5 s on 4 vCPUs (AMD EPYC).", "BoltzTraP2, band interpolation and search for valleys (6 atoms, 10 bands, 159 irreducible k-points): 3 s on 4 vCPUs (AMD EPYC).", "Together these used 48 vCPU-minutes."]}}